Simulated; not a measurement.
{"formula": "C6H4Cl2N2NiO", "space_group": "P2/c", "property": "altermagnetism and spin splitting", "method": {"name": "r²SCAN+rVV10", "program": "dft", "known_error": "Its classing of a given order agreed with a second analysis for all 137 antiferromagnets in our tests, and r²SCAN overstated the largest splitting by 40% in the one metal that we set against photoemission (Yang et al., arXiv:2405.12575)."}, "notes": ["These values belong to the calculated collinear order, which may well not be the real one, and another order would have others.", "A mean splitting is over a k-mesh with points where symmetry allows no splitting, which in our tests made it typically 5% too low, and can hide most of a small one.", "The remaining notes are on the crystal's structure and ground state.", "Without a U, the gap in r²SCAN+rVV10 of a compound with moments on an open d shell can be several times too narrow.", "r²SCAN+rVV10 can choose the wrong magnetic order, or give one to a crystal that really has none."], "caution": "Some of these results are doubtful; see the notes after them.", "values": {"is_altermagnet": true, "largest_spin_moment_within_a_sphere_μB": 1.59, "wave_type": "d", "mean_splitting_in_the_top_1_eV_of_filled_states_eV": 0.005, "mean_splitting_in_the_bottom_1_eV_of_empty_states_eV": 0.006, "largest_splitting_in_those_filled_states_eV": 0.042, "is_clearly_below_other_sorts_of_order": false, "best_other_order_less_best_altermagnet_meV_per_magnetic_atom": 0.2}, "structure": {"cell": {"a": 3.496, "b": 8.856, "c": 11.833, "beta": 95.26}, "sites": [["Ni", "2a", 0, 0, 0], ["C", "4g", 0.0283, 0.249, 0.1908], ["C", "4g", 0.0378, 0.4847, 0.6917], ["C", "4g", 0.0674, 0.3854, 0.131], ["O", "2e", 0, 0.02, 0.25], ["N", "4g", 0.0391, 0.1066, 0.157], ["H", "4g", 0.072, 0.3763, 0.6514], ["H", "4g", 0.1258, 0.3835, 0.043], ["Cl", "4g", 0.4848, 0.1646, 0.9375]], "relaxed_in": "r²SCAN+rVV10", "starting_structure": "a measured one from the Crystallography Open Database"}, "ground_state": {"method": "r²SCAN+rVV10", "program": "dft", "energy_above_hull_meV_per_atom": 385, "magnetic_order": "antiferromagnetic"}, "notes_on_the_results": {"notes": ["In the calculated order, spins are parallel out to 3.50 Å, and opposed in all of the Ni–Ni pairs at 5.92 Å and in all at 6.59 Å. The real crystal's pattern can be another.", "It is an altermagnet, of d-wave type. No translation or inversion takes one spin's atoms to the other's, but a twofold rotation does. So the two spins' bands are split, with a sign that changes across two surfaces through Γ. Of the orders that were searched, the best that isn't an altermagnet lies within 0.5 meV per Ni of it, which is too close to rank. That compares the best order of each sort on the structure and k-points of the search's rougher runs, and so leaves out what each gains by relaxing. The two oppose about the same shares of the near pairs of spins, so a list of orders by those shares may show them as one. An order that alternates from cell to cell is no altermagnet. For each of the 7 distinct ways to double the cell, the one that is most like this order was also run, with no atom moved from this order's own relaxed structure. The lowest of those, which alternates across the (010) planes, lies within 0.5 meV per Ni of it, which is too close to rank. The energy that is given for the best other order counts the lowest of the doubled cells too.", "The splittings leave out spin–orbit coupling, and are between each band and the same band of the other spin at its k-point. The largest splitting found in the top 1 eV of the filled states is 0.042 eV, between −0.67 and −0.63 eV from the valence top, at a point near k = (0.25, 0.33, −0.25). Bands are paired in order of energy, which understates a splitting where they cross. Here k is in the reciprocal axes of the conventional cell."]}, "run_times": {"this_property": ["r²SCAN+rVV10 single point, 8 runs (spin-polarised): from 22 s (32 atoms, 80 k-points) to 45 s (64 atoms, 40 k-points) on 16 vCPUs (AMD EPYC), summing to 4.3 min."]}}